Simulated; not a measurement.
{"formula": "ScNi4Ga8", "space_group": "I4/mmm", "property": "optical response and colour of a metal", "method": {"name": "r²SCAN", "program": "dft", "known_error": "In our tests on 21 metals, its reflectance near 633 nm missed the measured one by 4 percentage points in the median, but by 19 to 28 in copper, TiN and AuAl₂, and in an earlier test by 38 in VN."}, "notes": ["The spectrum is that of independent particles, without local fields or spin–orbit coupling. The free electrons' damping isn't calculated, but taken as 0.1 eV. The transitions between bands are smeared by 0.1 eV, and their lifetimes, which would smooth peaks and dips, are left out.", "A reflectance is a flat surface's at normal incidence, and the colour is that of its mirror reflection in daylight. They and ε are means over polarisations. The film is free-standing and has that mean ε, and the sunlight is AM1.5G. The sphere is far smaller than the wavelength, and a value for a range is a mean over photon energy. The dip is the lowest clear local minimum from 390 to 750 nm, and its place is only rough.", "The lowest plasmon is taken as the first energy at which ε₁ rises through zero with an ε₂ under 2, or under 5 if that zero is sharp. The strongest peak of energy loss can lie far higher. Over 8 eV ε₁ often grazes zero, so the plasmon can be many eV wide, and another zero could have counted. Its energy hasn't been tested against measurement."], "structure": {"cell": {"a": 8.378, "c": 5.116}, "sites": [["Sc", "2a", 0, 0, 0], ["Ni", "8f", 0.25, 0.25, 0.25], ["Ga", "8i", 0.338, 0, 0], ["Ga", "8j", 0.2787, 0.5, 0]], "relaxed_in": "r²SCAN", "starting_structure": "a guess, made by putting other elements into a known structure and scaling its cell"}, "values": {"unscreened_plasma_energy_of_free_electrons_eV": 4.57, "least_unscreened_plasma_energy_over_polarisations_eV": 4.18, "polarisation_of_plasmon_and_onset": "across c", "lowest_plasmon_eV": 15.36, "interband_onset_eV": null, "reflectance_percent": {"450 nm": 52, "550 nm": 54, "633 nm": 51, "650 nm": 52}, "permittivity_at_633_nm": {"ε1": 2.0, "ε2": 18}, "dip_in_reflectance": {"wavelength_nm": 610, "reflectance_percent": 50}, "interband_ε2": {"0.5 eV": 57, "0.75 eV": 41, "1 eV": 40, "1.25 eV": 32, "1.5 eV": 26, "2 eV": 18, "3 eV": 16, "5 eV": 13}, "colour_CIELAB": {"L*": 78, "a*": -3, "b*": 1, "C*": 3}, "sunlight_absorbed_by_an_opaque_piece_percent": 41, "daylight_through_a_10_nm_film_percent": 21, "width_of_hyperbolic_range_eV": 0.0, "absorption_of_a_small_sphere_in_water_um2_per_um3": {"400 to 700 nm": 13, "700 to 1350 nm": 5.1}, "mean_interband_ε2_from_800_to_2500_nm": 37}, "ground_state": {"method": "r²SCAN", "program": "dft", "energy_above_hull_meV_per_atom": 61, "magnetic_order": "none"}, "notes_on_the_results": {"notes": ["The free electrons' plasma energy is 4.57 eV (4.8 across c and 4.2 along c). The plasmon is given for light polarised across c, where the crystal conducts best. That polarisation's ε₁ first rises through zero at 1.94 eV, but with an ε₂ of 19 that is too damped to count as a plasmon. The lowest zero that is sharp, or has little loss, is the plasmon at 15.36 eV.", "For light polarised across c, the ε₂ of the transitions between bands is already over 1 at 0.3 eV, the lowest energy that is looked at, so no onset is given. A clear window, in which it stays under 1 just above the plasmon, is looked for only where the plasmon lies under 5 eV.", "At 633 nm, depending on the polarisation, it reflects 52% across c and 48% along c, a contrast of 4 points.", "The absorption of a small sphere of it in water has no strong, clear peak between 0.5 and 5 eV, but rises to 40 μm² per μm³ by 5 eV. The sphere's plasmon needs ε₁ near −3.5 and a small ε₂.", "From 2.27 eV to 2.85 eV, ε₁ is negative for one polarisation and positive for another, and that is the widest of several such stretches. But to count as hyperbolic it has to be larger in size than ε₂ in both, and no such range is 0.05 eV wide. Within that stretch it comes nearest at 2.36 eV, where ε is −0.83 + 20i across c and 2.2 + 22i along c."]}, "run_times": {"this_property": ["r²SCAN single point with independent-particle optics (13 atoms, 320 k-points, 80-point k-mesh for the optics, 176 bands, k·p interpolation between the k-points): 2.7 min on 4 vCPUs (Intel Xeon)."]}}